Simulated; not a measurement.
{"formula": "Hg4NiF10", "space_group": "C2/m", "property": "altermagnetism and spin splitting", "method": {"name": "r²SCAN+U (U = 2.4 eV on Ni)", "program": "dft", "known_error": "Its classing of a given order agreed with a second analysis for all 137 antiferromagnets in our tests, so it is as sure as the calculated order and structure."}, "notes": ["In the calculated order, spins are opposed in all of the Ni–Ni pairs at 3.82 Å and in none at 4.10 Å. The real crystal's pattern can be another.", "The values leave out spin–orbit coupling.", "The remaining notes are on the crystal's structure and ground state.", "In our tests on five chlorides and bromides, the gap in r²SCAN with a U was up to 1.5 eV too narrow. We have tested no fluoride, whose gap may be several eV too narrow.", "r²SCAN+U can choose the wrong magnetic order, or give one to a crystal that really has none."], "values": {"is_altermagnet": false, "largest_spin_moment_within_a_sphere_μB": 1.75}, "structure": {"cell": {"a": 6.444, "b": 4.1, "c": 15.675, "beta": 100.68}, "sites": [["Hg", "4i", 0.2029, 0, 0.6054], ["Hg", "4i", 0.3889, 0, 0.185], ["Ni", "2a", 0, 0, 0], ["F", "4i", 0.0266, 0, 0.1279], ["F", "4i", 0.1511, 0, 0.4477], ["F", "4i", 0.2529, 0, 0.7617], ["F", "4i", 0.3288, 0, 0.0356], ["F", "4i", 0.4429, 0, 0.3411]], "relaxed_in": "r²SCAN+U (U = 2.4 eV on Ni)", "starting_structure": "a calculated one from the Alexandria database"}, "ground_state": {"method": "r²SCAN+U", "program": "dft", "energy_above_hull_meV_per_atom": 62, "magnetic_order": "antiferromagnetic"}, "notes_on_the_results": {"notes": ["It isn't an altermagnet, since a translation takes one spin's atoms to the other's, which makes the two spins' bands the same at every k-point. None of the orders that were searched is one."]}}